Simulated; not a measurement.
{"formula": "Ga8SbAs7", "space_group": "F-43m", "property": "surface energy and band edges", "of": {"face": "(1 0 0)", "terminations": ["3 Ga (out of 4 Ga), with 4 As at 1.40 Å beneath it as cut", "Ga (out of 4 Ga), with SbAs3 at 1.43 Å, 4 Ga at 2.88 Å and 4 As at 4.29 Å beneath it as cut"]}, "method": {"name": "r²SCAN on a slab", "program": "dft"}, "notes": ["The cut shares one plane's atoms unevenly between the two sides, and a face that ends in a whole plane can have very different values.", "The cut breaks 9.1 Ga–As (2.45 to 2.48 Å) and 3.0 Ga–Sb (2.57 Å) bonds per nm², for the two new faces together.", "The slab's two sides differ, so its energy and stress are their means, and any pair of numbers is in the order of the terminations.", "The slab is bare and stoichiometric. A learned potential (PET-OMat) chose its cut.", "The values leave out spin–orbit coupling.", "The remaining notes are on the crystal's structure and ground state.", "With spin–orbit coupling a gap in r²SCAN is usually too narrow, so it needn't be nearer the real one than the gap without."], "caution": "Some of these results are doubtful; see the notes after them.", "values": {"mean_surface_energy_J_per_m2": null, "ionisation_energy_eV": null, "electron_affinity_eV": null}, "structure": {"cell": {"a": 11.455}, "sites": [["Ga", "16e", 0.1295, 0.1295, 0.1295], ["Ga", "16e", 0.6247, 0.6247, 0.6247], ["Sb", "4a", 0, 0, 0], ["As", "4b", 0.5, 0.5, 0.5], ["As", "24g", 0.0001, 0.25, 0.25]], "relaxed_in": "r²SCAN", "starting_structure": "an ordered model of a disordered alloy, made by putting other elements into a structure from the Materials Project or the Crystallography Open Database and relaxing it with the learned potential PET-OMat", "slab": {"atoms": 48, "thickness_A": 17.2, "surface_cell": {"a": 8.1, "b": 8.1, "gamma": 90.0}}}, "ground_state": {"method": "r²SCAN", "program": "dft", "energy_above_hull_meV_per_atom": 18, "magnetic_order": "none"}, "notes_on_the_results": {"notes": ["As cut, the slab has an electric field inside, from a polar cut or from charge that passes between its sides, and it wasn't relaxed. Another termination of this face needn't have one. Such a field tilts a slab's levels, and makes its energy depend on its thickness. So its figures are unreliable, and none is given as a value.", "The remaining notes are on the crystal's structure and ground state.", "Without spin–orbit coupling, a narrow gap in r²SCAN of a compound of Sb, Te, Hg or Tl can be too wide as well as too narrow."], "on_the_method": {"known_error": "None applies, since it gives no value."}}, "run_times": {"this_property": ["The learned potential PET-OMat, first guess at the structure, which DFT may not use (16 atoms): 13 s on 4 vCPUs (AMD EPYC).", "The learned potential PET-OMat, screening and relaxations of candidate slabs, 5 runs (at most 128 atoms): from 61 s (1 face) to 2.0 min (7 faces) on 16 vCPUs, summing to 7.2 min.", "r²SCAN single point, 28 runs: from 17 s (48 atoms, 4 k-points, cell with vacuum) to 7.2 min (96 atoms, 28 k-points, cell with vacuum) on 16 vCPUs, summing to 65 min.", "r²SCAN single point, 5 runs: from 36 s (32 atoms, 4 k-points, cell with vacuum) to 80 s (32 atoms, 40 k-points) on 4 vCPUs (AMD EPYC), summing to 4.1 min.", "r²SCAN single point (160 atoms, 16 k-points, cell with vacuum): 13 min on 32 vCPUs (Intel Xeon).", "r²SCAN relaxation in a fixed cell, 4 runs (cell with vacuum): from 50 s (48 atoms, 6 k-points, 5 steps) to 80 s (48 atoms, 9 k-points, 10 steps) on 16 vCPUs, summing to 4.4 min.", "r²SCAN single point with band energies, 2 runs (cell with vacuum): 97 s (48 atoms, 16 k-points, bands at 16 k-points) and 3.2 min (80 atoms, 12 k-points, bands at 14 k-points) on 16 vCPUs (AMD EPYC).", "r²SCAN single point with band energies (16 atoms, 4×4×4 k-mesh, bands at 1 k-point): 11 s on 4 vCPUs (AMD EPYC).", "HSE06 single point (16 atoms, 4×4×4 k-mesh): 40 s on 16 vCPUs (AMD EPYC).", "HSE06 single point, 2 runs (4 k-points, cell with vacuum): 16 min (32 atoms) and 41 min (48 atoms) on 16 vCPUs (AMD EPYC).", "Together these used 44 vCPU-hours.", "These runs were for 9 cuts of its faces together."]}}